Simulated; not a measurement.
{"series": "Reduction of W(VI) with 1 × L, at a net charge of −1, to W(V), with a proton for each electron", "what_changes": "the ligand L", "about": "These values are gathered from the members' own records, and the series may have further members that aren't given here. A pair of members is compared in the methods that have both. The methods disagree on it if two put it in opposite orders, each by more than any stated margin, and it's otherwise too close to tell if one is within that margin. Signs are counted likewise. A percentage is null where the mean size is within the margin. Agreement between methods doesn't show that they're right.", "quantities": [{"quantity": "standard potential against the hydrogen electrode, in V, with 12 outer waters", "methods_and_checks": ["Single points in def2-TZVPD and SMD water, with any CCSD(T) in a local approximation (DLPNO) and near its basis limit, on B3LYP-D4's structures and vibrations of the lowest forms that a learned potential proposed, at 25 °C. Any CCSD(T) has ωB97M-V's outer waters. All methods share their arrangements, which scatter by about 6 kJ/mol a solute, so small differences between members may be chance. Against 76 potentials that were measured, or follow from measured constants, ωB97M-V's values with 12 outer waters were 0.20 V off on average (34% of their mean size), with a mean error of +0.12. The other methods' average misses were: PBE0-D3(BJ) 0.19, r²SCAN-D4 0.31, CCSD(T) 0.08 (on 12). Between like-charged cases that differ only in the ion or the ligand, the 104 changes were off by 35% of their measured mean size, and 96% of the 83 of 0.2 V or more had the right sign. Within one oxidation state, the 46 changes were off by 14% of their measured mean size, and 100% of the 35 of 0.2 V or more had the right sign. The check of ωB97M-V, whose marks were 0.3 V, 50% and 85%, was passed."], "members": [{"member": "chloride", "note": "[WO₂Cl(OH)₂(H₂O)]⁻ + H⁺ + e⁻ ⇌ [WOCl(OH)₃(H₂O)]⁻.", "ωB97M-V": -0.33, "PBE0-D3(BJ)": -0.44, "r²SCAN-D4": -0.76}, {"member": "fluoride", "note": "[WO₂F(OH)₂(H₂O)]⁻ + H⁺ + e⁻ ⇌ [WOF(OH)₃]⁻ + H₂O.", "ωB97M-V": -0.55, "PBE0-D3(BJ)": -0.57, "r²SCAN-D4": -0.98}], "agreement": {"margin": 0.05, "all methods": {"on_each_member's_sign": {"agree": 2, "disagree": 0}, "on_each_pair's_order": {"agree": 1, "disagree": 0}}, "PBE0-D3(BJ) against ωB97M-V": {"on_each_member's_sign": {"agree": 2, "disagree": 0}, "on_each_pair's_order": {"agree": 1, "disagree": 0}, "mean_difference": -0.065, "mean_absolute_difference_as_percent_of_the_mean_size": 14.8, "mean_absolute_difference_in_changes_between_members_as_percent_of_their_mean_size": 40.9}, "r²SCAN-D4 against ωB97M-V": {"on_each_member's_sign": {"agree": 2, "disagree": 0}, "on_each_pair's_order": {"agree": 1, "disagree": 0}, "mean_difference": -0.43, "mean_absolute_difference_as_percent_of_the_mean_size": 97.7, "mean_absolute_difference_in_changes_between_members_as_percent_of_their_mean_size": 0.0}}}, {"quantity": "standard potential against the hydrogen electrode, in V, with no outer waters", "methods_and_checks": ["Single points in def2-TZVPD and SMD water, with any CCSD(T) in a local approximation (DLPNO) and near its basis limit, on B3LYP-D4's structures and vibrations of the lowest forms that a learned potential proposed, at 25 °C. Each species' form was chosen by ωB97M-V, allowing for outer waters, and so needn't be its lowest without them, or in another method. Against 76 potentials that were measured, or follow from measured constants, ωB97M-V's values with no outer waters were 0.47 V off on average (83% of their mean size), with a mean error of +0.43. The other methods' average misses were: PBE0-D3(BJ) 0.36, r²SCAN-D4 0.27, LC-ωPBE-D3(BJ) 0.44, CCSD(T) 0.29 (on 12). Between like-charged cases that differ only in the ion or the ligand, the 104 changes were off by 29% of their measured mean size, and 99% of the 83 of 0.2 V or more had the right sign. Within one oxidation state, the 46 changes were off by 18% of their measured mean size, and 100% of the 35 of 0.2 V or more had the right sign. The check of ωB97M-V, whose marks were 0.3 V, 50% and 85%, was missed."], "members": [{"member": "chloride", "note": "[WO₂Cl(OH)₂(H₂O)]⁻ + H⁺ + e⁻ ⇌ [WOCl(OH)₃(H₂O)]⁻.", "ωB97M-V": -0.37, "PBE0-D3(BJ)": -0.48, "r²SCAN-D4": -0.76, "LC-ωPBE-D3(BJ)": -0.29}, {"member": "fluoride", "note": "[WO₂F(OH)₂(H₂O)]⁻ + H⁺ + e⁻ ⇌ [WOF(OH)₃]⁻ + H₂O.", "ωB97M-V": -0.37, "PBE0-D3(BJ)": -0.41, "r²SCAN-D4": -0.76, "LC-ωPBE-D3(BJ)": -0.27}], "agreement": {"margin": 0.05, "all methods": {"on_each_member's_sign": {"agree": 2, "disagree": 0}, "on_each_pair's_order": {"agree": 0, "disagree": 0, "too_close_to_tell": 1}}, "PBE0-D3(BJ) against ωB97M-V": {"on_each_member's_sign": {"agree": 2, "disagree": 0}, "on_each_pair's_order": {"agree": 0, "disagree": 0, "too_close_to_tell": 1}, "mean_difference": -0.075, "mean_absolute_difference_as_percent_of_the_mean_size": 20.3, "mean_absolute_difference_in_changes_between_members_as_percent_of_their_mean_size": null}, "r²SCAN-D4 against ωB97M-V": {"on_each_member's_sign": {"agree": 2, "disagree": 0}, "on_each_pair's_order": {"agree": 0, "disagree": 0, "too_close_to_tell": 1}, "mean_difference": -0.39, "mean_absolute_difference_as_percent_of_the_mean_size": 105.4, "mean_absolute_difference_in_changes_between_members_as_percent_of_their_mean_size": null}, "LC-ωPBE-D3(BJ) against ωB97M-V": {"on_each_member's_sign": {"agree": 2, "disagree": 0}, "on_each_pair's_order": {"agree": 0, "disagree": 0, "too_close_to_tell": 1}, "mean_difference": 0.09, "mean_absolute_difference_as_percent_of_the_mean_size": 24.3, "mean_absolute_difference_in_changes_between_members_as_percent_of_their_mean_size": null}}}]}